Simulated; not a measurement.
{"formula": "C11H11ClO3", "space_group": "P2_1", "property": "orbital make-up of the electronic states", "method": {"name": "r²SCAN+rVV10, with Löwdin's projections of the states", "program": "our DFT code", "known_error": "In our tests on 61 crystals, our DFT code and VASP agreed within 0.05 eV on a centre and 1 point on a share nine times in ten, but another choice of orbitals often changes a share by 10 to 60% of itself, and typically moves a centre by 0.1 eV, or by 0.3 for an early metal's d and 0.7 for a metal's p."}, "notes": ["Our DFT code projects the states on free atoms' orbitals, made orthogonal by Löwdin's method, and our own script averages over energy, so counts and shares are approximate.", "A shell's centre is the mean energy of the middle 80% of its filled states, over all its element's atoms, and its marks are the means around their 10% and 90% points. Its count includes its share of the bonds, so a formally empty shell has one too.", "What a shell has below the lowest energy that is counted, as in the 2s bands of N, O and F, is left out, so its count can be short.", "Energies are from the valence-band top, and states are counted down to −12 eV. A shell may have gaps between its marks, so its centre is a mean and needn't be a level. Weight in a distant band can pull a mark far out, and the centre too.", "The shares of the highest filled and the lowest empty state are means over any states that are degenerate with them. Those within 0.3 eV can differ, since a flatter band nearby can outweigh that state.", "The rest of the states lies in shells that aren't named, such as most elements' outer s, or in no orbital, as between the atoms.", "The remaining notes are on the crystal's structure and ground state.", "In a crystal of molecules, the gap in r²SCAN+rVV10 was typically 35 to 45% narrower than by G₀W₀ in our tests."], "structure": {"cell": {"a": 7.207, "b": 5.566, "c": 12.796, "beta": 92.04}, "sites": [["C", "2a", 0.0538, -0.0034, 0.2915], ["C", "2a", 0.1591, 0.1998, 0.2995], ["C", "2a", 0.1506, 0.0706, 0.1328], ["C", "2a", 0.1625, 1, 0.0262], ["C", "2a", 0.2214, 0.2486, 0.1978], ["C", "2a", 0.2431, 0.12, 0.9468], ["C", "2a", 0.2505, 0.9924, 0.8491], ["C", "2a", 0.2552, 0.9056, 0.5908], ["C", "2a", 0.269, 0.6953, 0.5195], ["C", "2a", 0.3234, 0.3655, 0.9624], ["C", "2a", 0.3423, 0.0358, 0.7617], ["H", "2a", 0.0227, 0.3907, 0.6541], ["H", "2a", 0.1008, 0.8257, 0.0095], ["H", "2a", 0.1892, 0.3002, 0.3702], ["H", "2a", 0.1288, 0.646, 0.4923], ["H", "2a", 0.1732, 0.8249, 0.845], ["H", "2a", 0.3102, 0.3941, 0.176], ["H", "2a", 0.2447, 0.4645, 0.0195], ["H", "2a", 0.3214, 0.4679, 0.8901], ["H", "2a", 0.3366, 0.543, 0.558], ["H", "2a", 0.3446, 0.7497, 0.4509], ["H", "2a", 0.4679, 0.3574, 0.9917], ["O", "2a", 0.0471, 0.9161, 0.1917], ["O", "2a", 0.178, 0.0932, 0.5711], ["O", "2a", 0.3439, 0.8607, 0.6852], ["Cl", "2a", 0.4872, 0.2744, 0.7376]], "relaxed_in": "r²SCAN+rVV10", "starting_structure": "a measured one from the Crystallography Open Database"}, "values": {"filled_shells": {"C 2p": {"electrons_per_atom": 2.7, "centre_eV": -5.49, "lower_mark_eV": -9.4, "upper_mark_eV": -1.6}, "H 1s": {"electrons_per_atom": 0.6, "centre_eV": -6.11, "lower_mark_eV": -9.5, "upper_mark_eV": -4.0}, "O 2p": {"electrons_per_atom": 4.2, "centre_eV": -5.42, "lower_mark_eV": -9.2, "upper_mark_eV": -2.4}, "Cl 3p": {"electrons_per_atom": 5.0, "centre_eV": -4.23, "lower_mark_eV": -8.1, "upper_mark_eV": -2.5}}, "shares_within_0.3_eV_of_the_valence_band_top_percent": {"C 2p": 88, "Cl 3p": 5, "O 2p": 3, "H 1s": 2, "the rest": 2}, "shares_within_0.3_eV_of_the_conduction_band_bottom_percent": {"C 2p": 85, "O 2p": 7, "Cl 3p": 2, "H 1s": 2, "the rest": 4}, "shares_of_the_highest_filled_state_percent": {"C 2p": 89, "Cl 3p": 4, "O 2p": 3, "H 1s": 2, "the rest": 2}, "shares_of_the_lowest_empty_state_percent": {"C 2p": 84, "O 2p": 7, "Cl 3p": 2, "H 1s": 2, "the rest": 5}}, "ground_state": {"method": "r²SCAN+rVV10", "program": "our DFT code", "energy_above_hull_meV_per_atom": 273, "magnetic_order": "none"}, "notes_on_the_results": {"notes": ["The remaining notes are on the crystal's structure and ground state.", "Its volume ends 6% smaller than in the measured structure from which it began. The calculation leaves out thermal and zero-point expansion."]}, "run_times": {"this_property": ["Our DFT code, r²SCAN+rVV10 single point with density of states (52 atoms, 60 k-points, 400-point k-mesh for the density of states): 5.4 min on 16 vCPUs (Intel Xeon)."]}}